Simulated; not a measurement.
{"formula": "Ba5Ag2AuO", "space_group": "Cmc2_1", "property": "Bader charges", "method": {"name": "r²SCAN, with Bader's analysis of the density", "program": "our DFT code", "known_error": "In our tests on over 100 crystals, our DFT code's and VASP's mean charges of an element differed by 0.01 e in the median, and by about 0.3 e at most, in perchlorates, where our DFT code's match a calculation with all the electrons."}, "notes": ["Sites are numbered by element in the order of the structure's list, and are given only where an element's atoms differ by 0.05 e or more.", "A Bader charge is not an oxidation state: in a salt it's usually smaller, and in an alloy it also counts how the atoms share the space.", "Our own script averages the atoms' charges, and gives any maximum of the density on a bond between two like atoms of a non-metal or metalloid to those atoms.", "Electrons between the atoms, as in an electride, count as an atom's unless the density has a maximum there.", "The values leave out spin–orbit coupling."], "structure": {"cell": {"a": 4.627, "b": 20.4, "c": 14.388}, "sites": [["Ba", "4a", 0, 0.0083, 0], ["Ba", "4a", 0, 0.1574, 0.2565], ["Ba", "4a", 0, 0.1673, 0.6179], ["Ba", "4a", 0, 0.2074, 0.9307], ["Ba", "4a", 0, 0.4749, 0.2246], ["Ag", "4a", 0, 0.3693, 0.5783], ["Ag", "4a", 0, 0.3857, 0.9261], ["Au", "4a", 0, 0.3155, 0.2794], ["O", "4a", 0, 0.0451, 0.65]], "relaxed_in": "r²SCAN", "starting_structure": "a calculated one from the Alexandria database"}, "values": {"mean_charges_e": {"Ba": 1.16, "Ag": -1.41, "Au": -1.52, "O": -1.47}, "charges_of_unlike_sites_e": {"Ba1": 1.16, "Ba2": 1.1, "Ba3": 1.21, "Ba4": 1.06, "Ba5": 1.27, "Ag1": -1.36, "Ag2": -1.46}, "mean_basin_volumes_Å3": {"Ba": 34.5, "Ag": 50.2, "Au": 47.4, "O": 19.3}}, "ground_state": {"method": "r²SCAN", "program": "our DFT code", "energy_above_hull_meV_per_atom": 47, "magnetic_order": "none"}, "run_times": {"this_property": ["Our DFT code, r²SCAN single point with Bader charges (18 atoms, 144 k-points): 66 s on 16 vCPUs (Intel Xeon)."]}}